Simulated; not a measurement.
{"formula": "LaAsTe", "space_group": "Pnma", "property": "Raman spectrum", "method": {"name": "harmonic modes at Γ, from force constants by displacements in r²SCAN+rVV10, and Raman tensors by perturbation theory in r²SCAN, with Placzek's formula for a powder's areas at 532 nm and 300 K, off resonance", "program": "The DFT code, with our own scripts for the modes, their symmetries and their areas", "known_error": "In our tests on 40 insulators, half of 110 measured Raman lines were met within 1.4%, and nine in ten within 7%."}, "notes": ["Strongest means of largest area. Widths aren't calculated, and a narrow line may stand taller.", "Only a few kinds of bond are examined in naming a mode's motion, so it may also stretch others.", "The values leave out spin–orbit coupling."], "caution": "Some of these results are doubtful; see the notes after them.", "structure": {"cell": {"a": 7.902, "b": 4.179, "c": 10.343}, "sites": [["La", "4c", 0.2233, 0.25, 0.1559], ["As", "4c", 0.0879, 0.25, 0.4615], ["Te", "4c", 0.0919, 0.25, 0.8491]], "relaxed_in": "r²SCAN+rVV10", "starting_structure": "a measured one from the Crystallography Open Database"}, "values": {"lines_allowed_by_symmetry": 18, "strongest_line_cm-1": null, "strongest_line_percent_of_area": null, "strongest_line_efficiency_1e-9_per_cm_per_sr": null, "total_efficiency_1e-9_per_cm_per_sr": null, "lines": [{"frequency_cm-1": 59, "symmetry": "B1g", "area_percent_of_strongest": null, "kinetic_energy_and_motion": "La 53%, Te 47%"}, {"frequency_cm-1": 59, "symmetry": "Ag", "area_percent_of_strongest": null, "kinetic_energy_and_motion": "La 52%, Te 46%"}, {"frequency_cm-1": 80, "symmetry": "Ag", "area_percent_of_strongest": null, "kinetic_energy_and_motion": "Te 68%, La 31%"}, {"frequency_cm-1": 96, "symmetry": "B2g", "area_percent_of_strongest": null, "kinetic_energy_and_motion": "Te 94%"}, {"frequency_cm-1": 100, "symmetry": "B3g", "area_percent_of_strongest": null, "kinetic_energy_and_motion": "La 93%"}, {"frequency_cm-1": 110, "symmetry": "B3g", "area_percent_of_strongest": null, "kinetic_energy_and_motion": "Te 96%"}, {"frequency_cm-1": 110, "symmetry": "B2g", "area_percent_of_strongest": null, "kinetic_energy_and_motion": "Te 55%, La 45%"}, {"frequency_cm-1": 123, "symmetry": "Ag", "area_percent_of_strongest": null, "kinetic_energy_and_motion": "La 64%, Te 33%"}, {"frequency_cm-1": 135, "symmetry": "B1g", "area_percent_of_strongest": null, "kinetic_energy_and_motion": "Te 46%, La 39%, As 16%"}, {"frequency_cm-1": 138, "symmetry": "B2g", "area_percent_of_strongest": null, "kinetic_energy_and_motion": "La 75%"}, {"frequency_cm-1": 142, "symmetry": "B2g", "area_percent_of_strongest": null, "kinetic_energy_and_motion": "La 54%, Te 36%"}, {"frequency_cm-1": 143, "symmetry": "Ag", "area_percent_of_strongest": null, "kinetic_energy_and_motion": "Te 53%, La 41%"}, {"frequency_cm-1": 149, "symmetry": "B1g", "area_percent_of_strongest": null, "kinetic_energy_and_motion": "As 84%; stretches As–As"}, {"frequency_cm-1": 151, "symmetry": "B3g", "area_percent_of_strongest": null, "kinetic_energy_and_motion": "As 96%; stretches As–As"}, {"frequency_cm-1": 175, "symmetry": "Ag", "area_percent_of_strongest": null, "kinetic_energy_and_motion": "As 90%"}, {"frequency_cm-1": 178, "symmetry": "B2g", "area_percent_of_strongest": null, "kinetic_energy_and_motion": "As 82%, La 17%"}, {"frequency_cm-1": 215, "symmetry": "B2g", "area_percent_of_strongest": null, "kinetic_energy_and_motion": "As 98%; stretches As–As"}, {"frequency_cm-1": 217, "symmetry": "Ag", "area_percent_of_strongest": null, "kinetic_energy_and_motion": "As 96%; stretches As–As"}], "optical_modes_by_where_symmetry_allows_them": {"Raman": "6Ag + 3B1g + 6B2g + 3B3g", "infrared": "5B1u + 2B2u + 5B3u", "neither Raman nor infrared": "3Au"}, "mean_electronic_permittivity": null}, "ground_state": {"method": "r²SCAN+rVV10", "program": "dft", "energy_above_hull_meV_per_atom": 0, "magnetic_order": "none"}, "notes_on_the_results": {"notes": ["In r²SCAN+rVV10 the crystal has almost no gap, so any laser would be in resonance.", "In r²SCAN+rVV10 the least direct gap is only 0.27 eV, under our limit of 0.7 eV, below which a response of third order depends strongly on the gap, and may not be converged. So the lines' areas, the permittivity and any longitudinal frequency are unsettled, and nothing that rests on them counts as a value.", "By the unsettled areas, the line of largest area, at 149 cm⁻¹ and of symmetry B1g, has an efficiency of 431568 × 10⁻⁹ per cm and steradian, and 34% of the area of all the lines. Together, they have 1270830 × 10⁻⁹ per cm and steradian.", "A spectrum might not resolve the strongest and the line at 150.8 cm⁻¹. As one line, they would have an efficiency of 587766 × 10⁻⁹ per cm and steradian, but only vibrations that symmetry makes equal count as one line here.", "In the vibration at 149 cm⁻¹, with the largest move of an atom taken as 0.1 Å, the first-order changes of length include −0.16 to +0.16 Å for As–As (2.63 Å long), −0.08 to +0.08 Å for La–As (3.13 to 3.34 Å long, and changing most at 3.26) and −0.03 to +0.03 Å for La–Te (3.24 to 3.34 Å long, and changing most at 3.24).", "With a least direct gap of only 0.27 eV in r²SCAN+rVV10, the Raman strengths are rough, and in our test a gap of 1.2 eV gave ZnO the wrong strongest line. They grow fast as a gap narrows, so any error in the gap shows in them, and a laser of 2.33 eV that is near the real gap, or above it, gives other strengths, by resonance.", "A separate calculation of its harmonic spectrum, by frozen waves, found no imaginary mode at its own wavevectors.", "The remaining notes are on the crystal's structure and ground state.", "In r²SCAN+rVV10, a gap as narrow as this crystal's is often half the real one, or less."]}, "run_times": {"this_property": ["r²SCAN+rVV10 finite-difference Γ-point phonons with their ground state, 2 runs (12 atoms): 3.4 min (120 k-points) and 11 min (420 k-points) on 16 vCPUs (Intel Xeon).", "r²SCAN DFPT Raman tensors and χ⁽²⁾ with their ground state (12 atoms, 54 k-points, 390-point k-mesh for the density and further k-points of its own for the field's response): 53 min on 16 vCPUs (Intel Xeon).", "Together these used 18 vCPU-hours."]}}